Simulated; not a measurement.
{"formula": "Zr5TiGa3", "space_group": "P6_3/mcm", "property": "orbital make-up of the electronic states", "method": {"name": "r²SCAN, with Löwdin's projections of the states", "program": "our DFT code", "known_error": "In our tests on 61 crystals, our DFT code and VASP agreed within 0.05 eV on a centre and 1 point on a share nine times in ten, but another choice of orbitals often changes a share by 10 to 60% of itself, and typically moves a centre by 0.1 eV, or by 0.3 for an early metal's d and 0.7 for a metal's p."}, "notes": ["Our DFT code projects the states on free atoms' orbitals, made orthogonal by Löwdin's method, and our own script averages over energy, so counts and shares are approximate.", "A shell's centre is the mean energy of the middle 80% of its filled states, over all its element's atoms, and its marks are the means around their 10% and 90% points. Its count includes its share of the bonds, so a formally empty shell has one too.", "Energies are from the Fermi level, and states are counted down to −17 eV. A shell may have gaps between its marks, so its centre is a mean and needn't be a level. Weight in a distant band can pull a mark far out, and the centre too.", "Densities of states are of both spins, and are converged to about 5%, except beside narrow peaks and in dips. Those at the Fermi level are averaged over about 0.1 eV, so beside a steep edge they take in its tail.", "The rest of the states lies in shells that aren't named, such as most elements' outer s, or in no orbital, as between the atoms. Most metals' empty p shells aren't projected on, so their neighbours' counts and shares take in part of that weight.", "The remaining notes are on the crystal's structure and ground state.", "r²SCAN can give a metal moments that are too large, or that the real one lacks, and can choose the wrong order."], "values": {"filled_shells": {"Zr 4d": {"electrons_per_atom": 3.1, "centre_eV": -1.52, "lower_mark_eV": -4.5, "upper_mark_eV": -0.3}, "Ti 3d": {"electrons_per_atom": 2.8, "centre_eV": -1.29, "lower_mark_eV": -2.9, "upper_mark_eV": -0.4}, "Ga 4s": {"electrons_per_atom": 1.1, "centre_eV": -6.62, "lower_mark_eV": -7.5, "upper_mark_eV": -4.6}, "Ga 4p": {"electrons_per_atom": 2.5, "centre_eV": -2.17, "lower_mark_eV": -3.9, "upper_mark_eV": -0.8}}, "states_at_the_fermi_level_per_eV_per_atom": 0.73, "mean_states_per_eV_per_atom_in_ranges_from_the_fermi_level": {"−1.5 to 0 eV": 0.94, "−0.3 to 0 eV": 0.86, "0 to 0.3 eV": 0.64, "0 to 1.5 eV": 0.69}, "shares_at_the_fermi_level_percent": {"Zr 4d": 75, "Ti 3d": 10, "Ga 4p": 8, "Ga 4s": 1, "the rest": 6}, "states_at_the_fermi_level_per_eV_per_atom_of_its_element": {"Zr 4d": 0.98, "Ti 3d": 0.67, "Ga 4s": 0.02, "Ga 4p": 0.19}}, "structure": {"cell": {"a": 8.353, "c": 5.809}, "sites": [["Zr", "4d", "1/3", "2/3", 0], ["Zr", "6g", 0.3206, 0, 0.25], ["Ti", "2b", 0, 0, 0], ["Ga", "6g", 0.6584, 0, 0.25]], "relaxed_in": "r²SCAN", "starting_structure": "a calculated one from the Alexandria database"}, "ground_state": {"method": "r²SCAN", "program": "our DFT code", "energy_above_hull_meV_per_atom": 47, "magnetic_order": "antiferromagnetic"}, "notes_on_the_results": {"notes": ["Within 1.5 eV of the Fermi level the density of states, per eV and atom and averaged over about 0.1 eV, is highest (1.33) at the lower end of that range. Within 1.5 eV of the Fermi level it is lowest (0.47) at +0.30 eV."]}, "run_times": {"this_property": ["Our DFT code, r²SCAN single point with density of states (36 atoms, 90 k-points, 480-point k-mesh for the density of states, spin-polarised): 5.7 min on 16 vCPUs (Intel Xeon)."]}}